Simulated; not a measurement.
{"formula": "In3SbTe2", "space_group": "I4/mmm", "property": "relaxed structure and formation energy", "method": {"name": "r²SCAN+rVV10", "program": "dft"}, "notes": ["A learned potential took the relaxation's first steps, and DFT finished it. No distortion of lower symmetry was looked for, except any that an order of spins or orbitals brings, so the crystal may be unstable against one.", "The values with spin–orbit coupling rest on a further run, with no atom moved. All the others leave it out.", "The hull is built from a list of measured and predicted phases of these elements, in the same method. Most of those were relaxed by a learned potential and then loosely by DFT, which in a few left the potential's cell as it was.", "The states at the Fermi level are averaged over about 0.1 eV.", "A label such as In1 counts that element's sites, in the structure's order.", "The formation energy is relative to fcc In, rhombohedral Sb and trigonal Te."], "structure": {"cell": {"a": 4.33, "c": 18.442}, "sites": [["In", "2a", 0, 0, 0], ["In", "4e", 0, 0, 0.3382], ["Sb", "2b", 0, 0, 0.5], ["Te", "4e", 0, 0, 0.1707]], "relaxed_in": "r²SCAN+rVV10", "before_relaxation": {"source": "a calculated one from the Alexandria database", "space_group": "I4/mmm", "cell": {"a": 4.384, "c": 18.772}, "sites": [["In", "2a", 0, 0, 0], ["In", "4e", 0, 0, 0.3377], ["Sb", "2b", 0, 0, 0.5], ["Te", "4e", 0, 0, 0.1703]]}}, "values": {"formation_energy_eV_per_atom": -0.309, "energy_above_hull_meV_per_atom": 51, "cohesive_energy_eV_per_atom": 2.93, "band_gap_eV": 0.0, "states_at_fermi_level_per_eV_per_atom": 0.29, "unenhanced_sommerfeld_coefficient_mJ_per_K2_per_mol_of_atoms": 0.69, "density_g_per_cm3": 6.93, "volume_Å3_per_atom": 28.81, "magnetic_order": "none", "formation_energy_with_spin_orbit_eV_per_atom": -0.305, "band_gap_with_spin_orbit_eV": 0.0, "states_at_fermi_level_with_spin_orbit_per_eV_per_atom": 0.3, "dimensions_of_bonding": 3, "is_polar": false, "nearest_neighbours_Å": {"In–Sb": 2.98, "In–Te": 3.07}, "neighbours": {"In1": "4 Sb at 3.06 Å and 2 Te at 3.15 Å", "In2": "1 Sb at 2.98 Å and 5 Te (4 at 3.07 and 1 at 3.09 Å)", "Sb": "6 In (2 at 2.98 and 4 at 3.06 Å) [octahedron]", "Te": "6 In (4 at 3.07, 1 at 3.09 and 1 at 3.15 Å) [TeIn₆ octahedron, angles 87 to 93°]"}, "lowest_mixture_of_other_formulas": [{"formula": "InTe", "space_group": "R3m", "share_of_atoms": 0.667, "formation_energy_eV_per_atom": -0.439, "structure_is_by_analogy": true}, {"formula": "InSb", "space_group": "F-43m", "share_of_atoms": 0.333, "formation_energy_eV_per_atom": -0.201, "structure_is_from": "the Materials Project"}], "energy_above_that_mixture_meV_per_atom": 51}, "notes_on_the_results": {"notes": ["Through its 2 Te, In1 shares corners with 10 In (In–Te–In 87 to 180°). Through its 5 Te, In2 shares edges with 8 In, and corners with 9 In (In–Te–In 87 to 180°). That count leaves out Sb.", "Another structure of this formula, one from the Materials Project in space group Immm, lies 7 meV per atom below the crystal. That structure has a formation energy of −0.316 eV per atom and 28.9 Å³ per atom, and is listed with 6 atoms in its primitive cell. On its own mesh of k-points, that structure's gap is zero in r²SCAN+rVV10.", "No moments survive from a start with parallel spins."], "on_the_method": {"known_error": "On compounds with a large volume per atom in our tests, it missed measured formation enthalpies by 0.06 eV per atom and volumes by 1.7% on average. Its competing phases and elements may have used any of our builds. Put on one zero, their energies agreed within 0.13 meV per atom in nine of ten, but about one magnetic run in fifty ended in another state."}}, "run_times": {"relaxation_and_ground_state": ["The learned potential PET-MAD, first guess at the structure, which DFT may not use (6 atoms): 12 s on 4 vCPUs (AMD EPYC).", "r²SCAN+rVV10 single point, 4 runs (6 atoms): from 6 s (243 k-points, light settings) to 12 s (512 k-points) on 4 vCPUs (AMD EPYC), summing to 35 s.", "r²SCAN+rVV10 relaxation (6 atoms, 243 k-points, 5 steps): 17 s on 4 vCPUs (AMD EPYC).", "r²SCAN+rVV10 relaxation (6 atoms, 512 k-points, 7 steps): 10 s on 16 vCPUs (AMD EPYC).", "r²SCAN+rVV10 single point with band energies (6 atoms, 243 k-points, bands at 127 k-points): 8 s on 16 vCPUs (AMD EPYC).", "r²SCAN+rVV10 single point with density of states (6 atoms, 147 k-points, 1,176-point k-mesh for the density of states): 14 s on 4 vCPUs (AMD EPYC).", "r²SCAN+rVV10+SOC single point with density of states (6 atoms, 147 k-points, 1,176-point k-mesh for the density of states): 14 s on 16 vCPUs (AMD EPYC).", "Together these used 14 vCPU-minutes."]}}